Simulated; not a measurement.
{"formula": "Se", "space_group": "C222_1", "property": "spin–orbit splittings at the band edges", "method": {"name": "r²SCAN with spin–orbit coupling", "program": "dft", "known_error": "In our tests on 11 semiconductors with no atom heavier than tellurium, r²SCAN's split-off energies were typically 5% under the measured ones (in Carrier and Wei, arXiv:cond-mat/0403409), while its gaps are usually too narrow, and its spin splittings have had only one test against measurement (Sakano et al., arXiv:1205.3005)."}, "notes": ["The bands, and so the gap, were made self-consistent with spin–orbit coupling, with no atom moved.", "Coordinates of k are in the reciprocal axes of the conventional cell.", "The remaining notes are on the crystal's structure and ground state.", "The gap in r²SCAN+rVV10 is typically 20 to 30% too narrow, by our tests."], "caution": "The crystal's structure or ground state is in some doubt; see the notes after the results.", "values": {"r²SCAN_gap_without_the_coupling_eV": 1.51, "r²SCAN_gap_with_the_coupling_eV": 1.41, "valence_top_at": "near k = (0.01, 0.99, 0.47)", "conduction_bottom_at": "near k = (0.43, 0.41, 0)", "valence_spin_splitting_meV": 29, "valence_spin_splitting_coefficient_α_eV_Å": 0.43, "conduction_spin_splitting_meV": 69}, "measured": ["Measured on Se (hexagonal tellurium structure): band gap 1.8 eV (298 K).", "Measured on Se (P3121): band gap 1.74 eV.", "Measured on Se (P3121): band gap 1.79 eV."], "structure": {"cell": {"a": 5.476, "b": 8.502, "c": 5.019}, "sites": [["Se", "8c", 0.1933, 0.1049, 0.1689]], "relaxed_in": "r²SCAN+rVV10", "starting_structure": "a calculated one from the Alexandria database"}, "ground_state": {"method": "r²SCAN+rVV10", "program": "dft", "energy_above_hull_meV_per_atom": 39, "magnetic_order": "none"}, "notes_on_the_results": {"notes": ["Without the coupling, neither edge is a threefold level that lies clear of the other bands, so no split-off energy is given.", "Spins at the valence edge: the band's two branches lie 29 meV apart. The edge lies 0.036 Å⁻¹ from the zone-boundary point k = (0, 1, 0.5), where time reversal makes them meet, and 9.2 meV higher than the band there. Near that point they part by 2αk, with a linear coefficient α of 0.43 eV Å along [0 0 1] and next to nothing across it. The spins keep mostly to one axis, along [0 0 1]. Their component along it makes up 100% of their squared length, with each direction of k weighted by its splitting squared. Rashba's pattern makes up 0% of the spins' squared length, with the same weights.", "Spins at the conduction edge: the band's two branches lie 69 meV apart. The edge lies 0.109 Å⁻¹ from the zone-boundary point k = (0.5, 0.5, 0), where time reversal makes them meet, and 38 meV lower than the band there. The mean of the two branches is lower at the edge too, and without the coupling the edge already lies 0.10 Å⁻¹ from that point. So it has been moved by something besides the splitting, and no linear coefficient describes it. Close to that point the band's branches part by 2αk, with α of 0.63 eV Å roughly along [1 0 0], 0.12 along [0 0 1], and 0.07 at right angles to both, which doesn't count as the edge's.", "The remaining notes are on the crystal's structure and ground state.", "The crystal's relaxation began in space group P1 with 4 atoms in the primitive cell, and ended within 0.03 Å of the higher symmetry of space group C222_1.", "Another structure of this formula, a measured one (COD 9008579) in space group P3_221, lies 39 meV per atom below the crystal."]}, "run_times": {"this_property": ["r²SCAN single point, 2 runs (4 atoms): 7 s (90 k-points) and 10 s (336 k-points) on 4 vCPUs (AMD EPYC).", "r²SCAN single point with band energies, 3 runs (4 atoms, 90 k-points): from 7 s (bands at 108 k-points) to 15 s (bands at 259 k-points) on 4 vCPUs (AMD EPYC), summing to 31 s.", "r²SCAN+SOC single point with band energies (4 atoms, 90 k-points, with a search for the band edges over many further k-points): 13 s on 16 vCPUs (AMD EPYC).", "Together these used 6.7 vCPU-minutes."]}}